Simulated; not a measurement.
{"formula": "K3TlIn2Cl6", "space_group": "C2/m", "property": "band gap", "method": {"name": "HSE06, without phonons or spin–orbit coupling, but for the values that name the coupling", "program": "dft", "known_error": "In our tests on 150 semiconductors to which it gave 1 to 4 eV, HSE06 missed the measured gap by 0.3 eV on average, and was up to about 1 eV too narrow in ionic ones."}, "notes": ["HSE06's band edges were sought on its k-mesh, at points where the ground state's bands lie at or near their edges, and where its own levels pointed to a narrower gap. So a place that symmetry doesn't fix is usually taken from those bands, and is only rough.", "The change that spin–orbit coupling makes to the gap is from HSE06 made self-consistent with it.", "In our tests on five halides of Tl or Pb, HSE06's gap with the coupling was 0.4 to 1.0 eV narrower than the measured one.", "Coordinates of k are in the reciprocal axes of the conventional cell."], "structure": {"cell": {"a": 19.502, "b": 4.416, "c": 8.97, "beta": 104.58}, "sites": [["K", "2a", 0, 0, 0], ["K", "4i", 0.3334, 0, 0.6665], ["Tl", "2c", 0, 0, 0.5], ["In", "4i", 0.3331, 0, 0.1663], ["Cl", "4i", 0.1646, 0, 0.0891], ["Cl", "4i", 0.1693, 0, 0.5786], ["Cl", "4i", 0.498, 0, 0.7564]], "relaxed_in": "r²SCAN+rVV10", "starting_structure": "a calculated one from the Alexandria database"}, "values": {"band_gap_eV": 3.91, "gap_type": "indirect, but nearly direct", "valence_top_at": "near k = (0.58, 0.39, 0.38)", "conduction_bottom_at": "zone-boundary point k = (1, 0, −0.5)", "least_direct_gap_eV": 3.94, "least_direct_gap_at": "zone-boundary point k = (1, 0, −0.5)", "band_gap_with_spin_orbit_eV": 3.83, "least_direct_gap_with_spin_orbit_eV": 3.86}, "ground_state": {"method": "r²SCAN+rVV10", "program": "dft", "energy_above_hull_meV_per_atom": 64, "band_gap_eV": 3.34, "band_gap_with_spin_orbit_eV": 3.24, "magnetic_order": "none"}, "run_times": {"this_property": ["HSE06 single point with band energies, 2 runs (12 atoms, 15 k-points): 16 s (bands at 2 k-points) and 17 s (bands at 7 k-points) on 16 vCPUs (Intel Xeon).", "HSE06+SOC single point with band energies (12 atoms, 15 k-points, bands at 2 k-points): 4.5 min on 16 vCPUs (Intel Xeon).", "Together these used 81 vCPU-minutes."]}}